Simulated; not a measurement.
{"material": "amorphous Ta₀.₆Si₀.₄O₁.₄N₀.₆ on 4H-SiC", "family": "amorphous insulators on GaN and silicon carbide", "design": {"channel": "4H-SiC", "host": "Ta", "guest": "Si", "share": 0.4, "nitrogen": 0.3}, "what": "one cell of amorphous Ta₀.₆Si₀.₄O₁.₄N₀.₆", "formula": "Ta21N21O49Si14", "method": "Quenched from the melt with the learned potential PET-MAD, which also gave the vibrations, and relaxed with its cell in r²SCAN (our DFT code). The gap with vibrations is from one snapshot, so its difference from the gap at rest is noisy. A gap is at Γ. It passes over one filled level for every 20 anions, and up to as many empty ones that are spread over fewer than ten atoms. The optical permittivity is from r²SCAN in VASP.", "check_against_measurements": {"summary": "Barriers for holes were compared with 18 photoemission values from three groups, mostly of simple oxides on GaN. A change of insulator within one group's values was 0.63 eV off, against 1.03 eV for predicting no change, but among the metal oxides alone it was hardly better than predicting no change. Barriers for electrons failed the same check (1.6 eV off, no better than no change), and oxynitrides, the interface's own dipole and the other properties are unchecked.", "properties": {"barrier for holes": {"bar": "missed, with an error in a change of 0.63 eV, where 0.5 was allowed and predicting no change gives 1.03", "least_change_taken_as_resolved": "0.65 eV"}}, "failed": {"barrier for electrons": "an error in a change of 1.63 eV, against a bar of 0.50 and 1.60 for predicting no change"}}, "known_limit": "Against 12 measured cases on GaN and SiC, ten of this method's conduction edges were within about 0.8 eV, as often high as low. MgO's was about 3 eV too low, and that of an oxide of Al and Ti 1.5 eV too high. So a change in the barrier for electrons between insulators was no better than predicting none.", "caveats": ["By our own rule, a cell is partly crystallised if its cations' strongest Bragg peak is over half a perfect crystal's. Glassy ones have 0.15 to 0.4 of it, and some lie between.", "The hybrid's gaps of these glasses can miss those of real films by about 2 eV either way. Silica's is 9.9 eV against a measured 8.9 (Afanas'ev and Stesmans, 2000), and MgO's barriers on GaN are 2.3 eV for holes and 0.1 for electrons, against a measured 1.2 and 2.8 (Supardan and colleagues, 2019)."], "quench_ps": 14.1, "partly_crystallised": false, "density_g_cm3": 5.614, "optical_permittivity_zz": 3.852, "gap_ev": {"r2scan": 3.022, "hse06": 3.9, "dielectric_dependent_pbe0": 4.737, "dielectric_dependent_pbe0_with_vibrations": 4.623}, "cations": {"Si": {"anions_around": 4.0, "median_bond_angstrom": 1.652}, "Ta": {"anions_around": 5.19, "median_bond_angstrom": 1.953}}, "largest_force_left_ev_angstrom": 0.019, "structure_from_learned_potential": {"lattice_angstrom": [[11.595, 0.0, 0.0], [0.0, 11.595, 0.0], [0.0, 0.0, 11.595]], "sites_fractional": [["Ta", 0.0486, 0.4192, 0.6564], ["N", 0.993, 0.8996, 0.6613], ["Ta", 0.3652, 0.8679, 0.6359], ["Ta", 0.9671, 0.6471, 0.8458], ["Si", 0.9473, 0.931, 0.7931], ["O", 0.7157, 0.0464, 0.2949], ["O", 0.6991, 0.6017, 0.3031], ["Ta", 0.4229, 0.0526, 0.8531], ["Ta", 0.1467, 0.6817, 0.3389], ["O", 0.3341, 0.309, 0.7176], ["Ta", 0.2217, 0.6597, 0.0109], ["O", 0.6925, 0.5537, 0.9982], ["N", 0.3642, 0.6194, 0.9281], ["O", 0.472, 0.2342, 0.5542], ["O", 0.1913, 0.6765, 0.1815], ["N", 0.3607, 0.6804, 0.6647], ["O", 0.502, 0.9359, 0.9465], ["Si", 0.2253, 0.2384, 0.7717], ["N", 0.0306, 0.371, 0.485], ["N", 0.414, 0.7694, 0.3103], ["O", 0.4077, 0.5183, 0.3099], ["Ta", 0.8673, 0.8392, 0.0379], ["N", 0.7415, 0.9476, 0.0695], ["Si", 0.6655, 0.7377, 0.81], ["Si", 0.5697, 0.239, 0.9395], ["O", 0.4292, 0.1998, 0.9585], ["Ta", 0.0513, 0.9361, 0.5195], ["O", 0.7749, 0.6587, 0.7674], ["O", 0.8978, 0.1495, 0.1657], ["N", 0.65, 0.1974, 0.0557], ["O", 0.6544, 0.2095, 0.426], ["N", 0.9286, 0.5368, 0.9686], ["O", 0.9543, 0.5717, 0.6942], ["N", 0.9248, 0.8091, 0.8797], ["Si", 0.8859, 0.3508, 0.4723], ["N", 0.6483, 0.486, 0.6583], ["O", 0.8786, 0.2131, 0.4597], ["Ta", 0.4529, 0.3884, 0.2305], ["Si", 0.4089, 0.644, 0.3806], ["O", 0.4808, 0.0521, 0.3984], ["O", 0.047, 0.0007, 0.8705], ["O", 0.539, 0.9287, 0.19], ["Si", 0.3967, 0.7007, 0.8114], ["Si", 0.0287, 0.1991, 0.1634], ["O", 0.8192, 0.4713, 0.1654], ["Ta", 0.7888, 0.5558, 0.6342], ["O", 0.0122, 0.3907, 0.8163], ["N", 0.121, 0.6454, 0.8802], ["Si", 0.8184, 0.5628, 0.0605], ["O", 0.8057, 0.4166, 0.3821], ["O", 0.0822, 0.2308, 0.2911], ["O", 0.0142, 0.3172, 0.0863], ["O", 0.7647, 0.6566, 0.5106], ["Ta", 0.6682, 0.0132, 0.7334], ["Ta", 0.1247, 0.2428, 0.4475], ["O", 0.9078, 0.9852, 0.4467], ["N", 0.1937, 0.2871, 0.9112], ["N", 0.9989, 0.9085, 0.0995], ["O", 0.6979, 0.7861, 0.9357], ["O", 0.6167, 0.4004, 0.2454], ["Ta", 0.7748, 0.0862, 0.4449], ["O", 0.2958, 0.0405, 0.9849], ["O", 0.4582, 0.4752, 0.0885], ["N", 0.5801, 0.1346, 0.8282], ["Ta", 0.5166, 0.5732, 0.6242], ["Si", 0.3711, 0.3242, 0.585], ["N", 0.2751, 0.6333, 0.4485], ["O", 0.3602, 0.8374, 0.8092], ["O", 0.1236, 0.2616, 0.6757], ["O", 0.4652, 0.993, 0.7024], ["O", 0.0855, 0.8176, 0.4093], ["Ta", 0.511, 0.8902, 0.3525], ["N", 0.5423, 0.6527, 0.8012], ["Si", 0.5187, 0.1837, 0.4305], ["Si", 0.7342, 0.4694, 0.275], ["O", 0.6461, 0.8477, 0.7272], ["Si", 0.6648, 0.6796, 0.4126], ["N", 0.3967, 0.4701, 0.5819], ["Ta", 0.2698, 0.2024, 0.0333], ["O", 0.3288, 0.2985, 0.1511], ["N", 0.6988, 0.0454, 0.5833], ["O", 0.5611, 0.3799, 0.9117], ["Ta", 0.1238, 0.9665, 0.0117], ["O", 0.4692, 0.8578, 0.5193], ["O", 0.6568, 0.8142, 0.3776], ["Ta", 0.5841, 0.8536, 0.0534], ["O", 0.0353, 0.5832, 0.3553], ["O", 0.4544, 0.2661, 0.3364], ["O", 0.1059, 0.0947, 0.5016], ["N", 0.1723, 0.5119, 0.6453], ["O", 0.1771, 0.4975, 0.0471], ["O", 0.2809, 0.1091, 0.7777], ["N", 0.1328, 0.1192, 0.1004], ["Si", 0.2831, 0.5759, 0.5843], ["O", 0.8578, 0.4023, 0.6016], ["O", 0.2102, 0.8269, 0.0082], ["Ta", 0.5317, 0.5424, 0.966], ["O", 0.2279, 0.912, 0.5769], ["O", 0.8221, 0.0032, 0.7964], ["N", 0.5349, 0.6333, 0.468], ["Ta", 0.0664, 0.4137, 0.9691], ["O", 0.5345, 0.702, 0.059], ["O", 0.2713, 0.2963, 0.4858], ["Ta", 0.7433, 0.0969, 0.1411], ["O", 0.8381, 0.6952, 0.1096]]}, "structure_after_r2scan": {"lattice_angstrom": [[11.757, 0.193, -0.404], [0.193, 11.239, -0.116], [-0.404, -0.116, 11.818]], "sites_fractional": [["Ta", 0.0526, 0.433, 0.6518], ["N", 0.9861, 0.8913, 0.6623], ["Ta", 0.3574, 0.871, 0.6283], ["Ta", 0.9649, 0.6262, 0.8509], ["Si", 0.9404, 0.9199, 0.7906], ["O", 0.7213, 0.0735, 0.2866], ["O", 0.6873, 0.608, 0.3083], ["Ta", 0.4233, 0.0409, 0.8492], ["Ta", 0.1427, 0.6819, 0.3313], ["O", 0.3345, 0.3163, 0.7238], ["Ta", 0.238, 0.6553, 0.0229], ["O", 0.6958, 0.5437, 0.9949], ["N", 0.3694, 0.6247, 0.9235], ["O", 0.4692, 0.2279, 0.5665], ["O", 0.192, 0.6873, 0.1818], ["N", 0.3574, 0.6869, 0.6629], ["O", 0.5086, 0.9361, 0.9563], ["Si", 0.2304, 0.2449, 0.774], ["N", 0.0239, 0.3675, 0.4845], ["N", 0.4026, 0.7779, 0.3017], ["O", 0.4026, 0.5321, 0.2918], ["Ta", 0.8717, 0.8329, 0.0339], ["N", 0.7526, 0.946, 0.0789], ["Si", 0.6647, 0.7284, 0.8134], ["Si", 0.5685, 0.2318, 0.9337], ["O", 0.4334, 0.1905, 0.9547], ["Ta", 0.0374, 0.9303, 0.5245], ["O", 0.7715, 0.6373, 0.7803], ["O", 0.9128, 0.1635, 0.1494], ["N", 0.6565, 0.199, 0.0499], ["O", 0.6438, 0.2151, 0.4394], ["N", 0.9257, 0.5263, 0.9751], ["O", 0.9516, 0.587, 0.6861], ["N", 0.9267, 0.7945, 0.8769], ["Si", 0.8822, 0.3473, 0.4776], ["N", 0.6466, 0.4787, 0.6462], ["O", 0.8665, 0.2073, 0.4733], ["Ta", 0.458, 0.3921, 0.2294], ["Si", 0.4019, 0.6524, 0.3752], ["O", 0.4676, 0.0685, 0.3874], ["O", 0.0373, 0.9955, 0.8707], ["O", 0.5456, 0.9253, 0.1943], ["Si", 0.3992, 0.7052, 0.8104], ["Si", 0.0427, 0.2091, 0.155], ["O", 0.8147, 0.4733, 0.1747], ["Ta", 0.7842, 0.5531, 0.6364], ["O", 0.0334, 0.4293, 0.8151], ["N", 0.1189, 0.6177, 0.9133], ["Si", 0.8202, 0.5548, 0.0631], ["O", 0.8026, 0.4212, 0.3882], ["O", 0.0898, 0.2282, 0.2883], ["O", 0.0421, 0.333, 0.0867], ["O", 0.7543, 0.6598, 0.5187], ["Ta", 0.6599, 0.0032, 0.7247], ["Ta", 0.1212, 0.2382, 0.4457], ["O", 0.8913, 0.9749, 0.4502], ["N", 0.2018, 0.2907, 0.9116], ["N", 0.0068, 0.9019, 0.0932], ["O", 0.7022, 0.7878, 0.9341], ["O", 0.6204, 0.3939, 0.2485], ["Ta", 0.7617, 0.0848, 0.4482], ["O", 0.2971, 0.0346, 0.9745], ["O", 0.4699, 0.4728, 0.0853], ["N", 0.5762, 0.1245, 0.8259], ["Ta", 0.5152, 0.5732, 0.6226], ["Si", 0.3683, 0.3218, 0.5942], ["N", 0.2761, 0.6394, 0.4423], ["O", 0.3666, 0.8492, 0.8064], ["O", 0.1226, 0.273, 0.6833], ["O", 0.4683, 0.9876, 0.698], ["O", 0.0704, 0.81, 0.4124], ["Ta", 0.4976, 0.8997, 0.3468], ["N", 0.5415, 0.6487, 0.8008], ["Si", 0.5101, 0.1963, 0.439], ["Si", 0.7312, 0.4733, 0.2771], ["O", 0.6461, 0.8306, 0.719], ["Si", 0.6516, 0.6826, 0.4196], ["N", 0.3943, 0.4695, 0.5809], ["Ta", 0.2786, 0.1939, 0.0305], ["O", 0.354, 0.2817, 0.1499], ["N", 0.6874, 0.0349, 0.5785], ["O", 0.5544, 0.3752, 0.9024], ["Ta", 0.122, 0.9635, 0.0093], ["O", 0.4408, 0.8715, 0.5054], ["O", 0.6409, 0.8233, 0.3926], ["Ta", 0.5982, 0.8545, 0.0615], ["O", 0.0488, 0.5671, 0.3319], ["O", 0.4489, 0.2987, 0.3587], ["O", 0.085, 0.0944, 0.5021], ["N", 0.1705, 0.5248, 0.628], ["O", 0.2176, 0.4872, 0.0664], ["O", 0.2828, 0.1089, 0.771], ["N", 0.1427, 0.1193, 0.0948], ["Si", 0.2829, 0.5813, 0.5757], ["O", 0.8631, 0.4009, 0.6061], ["O", 0.2175, 0.8239, 0.0049], ["Ta", 0.5335, 0.5379, 0.9651], ["O", 0.2129, 0.9144, 0.5814], ["O", 0.8146, 0.9917, 0.7936], ["N", 0.526, 0.6364, 0.4687], ["Ta", 0.0941, 0.4318, 0.973], ["O", 0.5488, 0.7004, 0.0592], ["O", 0.2649, 0.2873, 0.4987], ["Ta", 0.7598, 0.1074, 0.1387], ["O", 0.8402, 0.6935, 0.1108]]}, "run_times": ["r²SCAN and HSE06 on the channel's crystal in our DFT code (8 atoms): 8 s on 16 vCPUs (Intel Xeon).", "melt, quench and vibrations of the glass with PET-MAD, 6 runs (105 atoms): 1,956 to 2,543 s each on 4 vCPUs (AMD EPYC).", "r²SCAN relaxation of the glass in our DFT code, 6 runs (105 atoms): 209 to 774 s each on 16 vCPUs (Intel Xeon).", "levels of the glass in our DFT code, once with HSE06 and twice with dielectric-dependent PBE0, 6 runs (105 atoms): 257 to 499 s each on 16 vCPUs (Intel Xeon).", "melt and quench of the insulator on the channel with PET-MAD, 10 runs (283 atoms): 594 to 4,422 s each on 16 vCPUs (AMD EPYC, Intel Xeon).", "r²SCAN relaxation of the stack in our DFT code, 10 runs (379 atoms): 228 to 555 s each on 16 vCPUs (Intel Xeon)."]}